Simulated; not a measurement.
{"formula": "ZrMo2", "space_group": "Fd-3m", "property": "the thermal expansion, the Grüneisen parameter, and the volume and bulk modulus when warm", "method": {"name": "quasi-harmonic phonons, starting from the crystal as relaxed in r²SCAN", "program": "The DFT code; the learned potential PET-OMAD; the learned potential PET-MAD; the learned potential PET-OMat", "settings": {"functional": "r2SCAN", "axes": false}, "run_in": "r²SCAN", "by_quantity": ["bulk modulus: r²SCAN, Reuss's bound at 300 K", "Grüneisen parameter, linear thermal expansion: r²SCAN, quasi-harmonic to first order, at 300 K", "heat capacity: r²SCAN, quasi-harmonic to first order, at constant pressure, with the electrons' part, if any, at 300 K", "mean linear thermal expansion: r²SCAN, quasi-harmonic to first order"], "in_general": "Phonons at a few wavevectors are calculated with the crystal pulled and pushed, after relaxing it in the chosen functional. Grüneisen's relation gives the expansion, at the volume of 0 K. Further anharmonicity and magnetic disorder are left out. For 50 simple crystals at 300 K, PBEsol and r²SCAN were typically 5–10% off measurement, and one time in ten a quarter off (Adachi, 2009; Corruccini and Gniewek, 1961; others). The DFT code gives the forces and stresses. Our own scripts take the compliance and the phonons by finite differences, and sum over the modes. Learned potentials, on structures that they relaxed, usually guide the choice of wavevectors and swelling.", "caveats": ["Learned potentials only chose its wavevectors and screened its stability.", "This first-order formula was chosen here over the full quasi-harmonic one because it matched measured expansions better, and this crystal may have been among those compared."]}, "structure": {"origin_choice": 2, "cell": {"a": 7.597}, "sites": [["Zr", "8a", 0.125, 0.125, 0.125], ["Mo", "16d", 0.5, 0.5, 0.5]], "relaxed_in": "r²SCAN", "starting_structure": "a measured one from the Crystallography Open Database"}, "values": {"mean_linear_thermal_expansion_at_300_K_by_r²SCAN_in_10⁻⁶/K": 5.0, "mean_linear_thermal_expansion_from_300_to_1000_K_by_r²SCAN_in_10⁻⁶/K": 5.3, "mean_Grüneisen_parameter_at_300_K_by_r²SCAN": 1.37, "thermal_pressure_coefficient_at_300_K_by_r²SCAN_in_MPa/K": 2.95, "Reuss_bulk_modulus_at_300_K_by_r²SCAN_in_GPa": "193.6 (and 196.8 at 0 K without vibrations)", "heat_capacity_at_constant_pressure_at_300_K_by_r²SCAN_in_J/(K·mol_of_atoms)": 23.9, "volume_at_300_K_with_vibrations_by_r²SCAN_in_Å³_per_atom": "18.37 (and 18.27 without them)", "mean_linear_thermal_expansion_at_300_K_in_the_full_quasi-harmonic_approximation_by_r²SCAN_in_10⁻⁶/K": 5.1, "share_of_the_positive_part_of_the_expansion_at_300_K_that_modes_with_a_negative_Grüneisen_parameter_cancel_by_r²SCAN_in_%": 0}, "notes_on_the_results": {"notes": ["Thermal expansion, quasi-harmonic to first order, in the DFT code with r²SCAN. The phonons are frozen waves at 3 special wavevectors, in supercells of up to 24 atoms, with the crystal pulled and pushed by up to 0.8%. The wavevectors were chosen by the learned potentials PET-OMAD and PET-MAD, which give 4.7 and 10.7 × 10⁻⁶/K for the mean coefficient, on structures that the potentials relaxed and DFT didn't. In our tests such a set typically missed a denser one's mean coefficient by 1%, and one time in ten by 4%.", "At 300 K the mean linear coefficient is 5.0 × 10⁻⁶/K. The mean coefficient is 3.1 at 100 K, 4.6 at 200 K, 5.2 at 400 K, 5.3 at 500 K, 5.4 at 700 K, 5.4 at 1000 K and 5.4 at 1300 K, and averages 5.3 from 300 to 1000 K. The modes and the stiffness are kept as at 0 K, so a real crystal's coefficient usually rises further when hot.", "At 300 K the coefficient is the mean Grüneisen parameter, 1.37, times the heat capacity, 2.16 J/(K cm³), over three times the bulk modulus, 195.5 GPa by Reuss's bound, all at the volume that zero-point motion gives at 0 K. The first two multiply to the thermal pressure coefficient, by which the pressure rises at fixed volume: 2.95 MPa/K. The full quasi-harmonic approximation, which lets the crystal soften as it swells and here, as a simplification, takes each frequency as a straight line in the strain, gives 5.1 × 10⁻⁶/K, which is no surer.", "The lowest third of the modes, at 126 cm⁻¹ on average and with 55% of their kinetic energy on Mo, have a Grüneisen parameter of 1.16, and add 1.4 × 10⁻⁶/K to the mean coefficient. For the middle third (178 cm⁻¹, 67% on Mo) those are 1.13 and 1.4, and for the highest (227 cm⁻¹, 78% on Mo) 1.89 and 2.2. In our test, a finer set of wavevectors typically moved such a parameter by under 0.1, but by up to 0.4, and a frequency by up to 6%. No mode at these wavevectors has a negative Grüneisen parameter.", "Zero-point motion changes the static crystal's volume by +0.22%, and warming to 300 K by a further +0.30%, which makes 18.37 Å³ per atom. That takes the bulk modulus from the static crystal's 196.8 GPa to 193.6. The heat capacity at 300 K is 23.8 J/(K·mol of atoms) at constant volume, and 23.9 at constant pressure. Of each, 0.4 is the electrons'.", "The calculated modes' frequencies follow, in cm⁻¹ at the volume of 0 K, with each one's Grüneisen parameter under an even pressure in brackets. At q = (1/2, 0, 0), which stands for 25.0% of the zone: 2 × 63 (0.90), 117 (1.64), 2 × 162 (1.33), 163 (1.56), 173 (1.12), 2 × 179 (0.67), 180 (0.45), 2 × 187 (1.43), 195 (1.56), 216 (1.77), 2 × 227 (1.94), 241 (2.04), 299 (2.14). At q = (1/2, 1/2, 0), which stands for 50.0% of the zone: 83 (1.00), 89 (1.05), 143 (1.47), 146 (1.12), 148 (1.40), 157 (1.00), 163 (1.51), 176 (1.46), 176 (1.04), 179 (0.67), 180 (0.66), 194 (1.42), 196 (1.67), 213 (1.81), 214 (1.87), 222 (1.92), 231 (1.93), 286 (2.13). At W, which stands for 25.0% of the zone: 2 × 125 (1.58), 2 × 135 (0.89), 2 × 141 (1.06), 2 × 141 (0.97), 2 × 181 (0.97), 2 × 185 (1.52), 2 × 205 (1.86), 2 × 213 (1.70), 2 × 247 (2.10). Here q is in the reciprocal axes of the conventional cell.", "In DFT the crystal is stable at the wavevectors that were calculated, near the volume that zero-point motion gives it, and hasn't been tested elsewhere. The electrons are smeared by 0.25 eV, which can hide an instability that comes from states near the Fermi level. The crystal is stable throughout the zone in the learned potentials PET-OMAD, PET-MAD and PET-OMat, on structures that the potentials relaxed and DFT didn't. Left out are defects, melting and other changes of phase, and any anharmonicity beyond the modes' shift with strain."], "on_the_method": {"caveats": ["The wavevectors were chosen by the learned potentials PET-OMAD and PET-MAD, which give 4.7 and 10.7 × 10⁻⁶/K for the mean coefficient, on structures that the potentials relaxed and DFT didn't. In our tests such a set typically missed a denser one's mean coefficient by 1%, and one time in ten by 4%.", "For the middle third (178 cm⁻¹, 67% on Mo) those are 1.13 and 1.4, and for the highest (227 cm⁻¹, 78% on Mo) 1.89 and 2.2. In our test, a finer set of wavevectors typically moved such a parameter by under 0.1, but by up to 0.4, and a frequency by up to 6%."]}}, "run_times": {"this_calculation": ["The learned potential PET-OMAD, relaxation, and quasi-harmonic phonons in supercells (6-atom unit cell): 52 s on 4 vCPUs (AMD EPYC).", "The learned potential PET-MAD, relaxation, and quasi-harmonic phonons in supercells (6-atom unit cell): 64 s on 4 vCPUs (AMD EPYC).", "The learned potential PET-OMat, relaxation, and quasi-harmonic phonons in supercells (6-atom unit cell): 51 s on 4 vCPUs (AMD EPYC).", "r²SCAN single point, 6 runs (6 atoms, 9×9×9 k-mesh): 4 to 5 s each on 4 vCPUs, summing to 27 s.", "r²SCAN single point, 14 runs (24 atoms): from 25 s (60 k-points) to 61 s (72 k-points) on 16 vCPUs, summing to 8.4 min.", "Together these used 2.4 vCPU-hours."]}}